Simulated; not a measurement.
{"formula": "TiMnRuSb", "space_group": "F-43m", "property": "dielectric response", "method": {"name": "r²SCAN perturbation theory, at 0 K", "program": "dft", "known_error": "In our tests against measurements, in r²SCAN, electronic permittivities over 5, in transition metals' compounds, were typically 16% too high (12 crystals), and static ones over 40 were from 6 to 130% too high, the largest worst (8, mostly measured at room temperature)."}, "notes": ["In our tests on crystals that have gaps under 1.5 eV and no Pb or Bi, the electronic permittivity was up to 40% off.", "The indices and the reflectance, at normal incidence, hold well below the gap and above the vibrations, and the polarisability is by Clausius and Mossotti's relation.", "The listed frequencies are harmonic, at Γ and transverse, with each degenerate set given once. Stability away from Γ wasn't calculated.", "The static permittivity is for a cell that keeps its shape, so it leaves out any part from a piezoelectric strain.", "The values leave out spin–orbit coupling."], "caution": "Some of these results are doubtful; see the notes after them.", "values": {"static_permittivity": 57.3, "electronic_permittivity": 26.6, "ionic_permittivity": 30.8, "refractive_index": 5.16, "principal_refractive_indices": [5.155, 5.155, 5.155], "birefringence": 0.0, "reflectance_below_the_gap": 0.456, "electronic_polarisability_Å3_per_formula_unit": 12.4, "static_permittivity_tensor": [[57.3, 0, 0], [0, 57.3, 0], [0, 0, 57.3]], "electronic_permittivity_tensor": [[26.6, 0, 0], [0, 26.6, 0], [0, 0, 26.6]], "born_charges_e": [{"site": "Ti", "mean": 5.83}, {"site": "Mn", "mean": -5.7}, {"site": "Ru", "mean": -5.71}, {"site": "Sb", "mean": 5.58}], "infrared_active_frequencies_cm-1": [217, 229, 262], "permittivity_that_each_adds": [9.06, 19.8, 1.95], "other_optical_frequencies_cm-1": [], "highest_polar_longitudinal_frequency_cm-1": 336}, "structure": {"cell": {"a": 6.143}, "sites": [["Ti", "4a", 0, 0, 0], ["Mn", "4c", 0.25, 0.25, 0.25], ["Ru", "4d", 0.75, 0.75, 0.75], ["Sb", "4b", 0.5, 0.5, 0.5]], "relaxed_in": "r²SCAN", "starting_structure": "a calculated one from the Open Quantum Materials Database"}, "ground_state": {"method": "r²SCAN", "program": "dft", "energy_above_hull_meV_per_atom": 204, "magnetic_order": "none"}, "notes_on_the_results": {"notes": ["The k-mesh may be coarse for the vibrations. It wasn't refined further, since a small error in their forces would change the static permittivity by under 4%.", "The least direct gap is only 0.85 eV in r²SCAN, whose gaps are usually too narrow, so the electronic permittivity and the figures that grow with it may be too large. In our tests r²SCAN's ε∞ was 7% above measurement in GaAs, but 29% in Cu₂O, whose band edge has d states.", "Of the 30.8 that the ions add to the mean permittivity, 19.8 comes from the vibration at 229 cm⁻¹ (kinetic energy 81% Ti and 13% Ru) and 9.06 from that at 217 cm⁻¹ (61% Sb and 28% Ru). The polar vibrations' mean frequency, weighted by what each adds and taken over inverse squares, is 227 cm⁻¹.", "The lowest optical vibration's kinetic energy is 61% Sb and 28% Ru, and the highest one's 71% Mn and 28% Ru.", "The remaining notes are on the crystal's structure and ground state.", "In r²SCAN, a gap as narrow as this crystal's is often half the real one, or less."]}, "run_times": {"this_property": ["r²SCAN DFPT Γ-point phonons, permittivity and Born charges with their ground state (4 atoms, 7×7×7 k-mesh, further k-points of its own for the field's response): 55 s on 4 vCPUs (Intel Xeon)."]}}